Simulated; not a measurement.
{"material": "amorphous La₀.₉Mg₀.₁O₁.₄₅ on 4H-SiC", "family": "amorphous insulators on GaN and silicon carbide", "design": {"channel": "4H-SiC", "host": "La", "guest": "Mg", "share": 0.1, "nitrogen": 0}, "what": "one cell of amorphous La₀.₉Mg₀.₁O₁.₄₅", "formula": "La34Mg4O55", "method": "Quenched from the melt with the learned potential PET-MAD, which also gave the vibrations, and relaxed with its cell in r²SCAN (our DFT code). The gap with vibrations is from one snapshot, so its difference from the gap at rest is noisy. A gap is at Γ. It passes over one filled level for every 20 anions, and up to as many empty ones that are spread over fewer than ten atoms. The optical permittivity is from r²SCAN in VASP.", "check_against_measurements": {"summary": "Barriers for holes were compared with 18 photoemission values from three groups, mostly of simple oxides on GaN. A change of insulator within one group's values was 0.63 eV off, against 1.03 eV for predicting no change, but among the metal oxides alone it was hardly better than predicting no change. Barriers for electrons failed the same check (1.6 eV off, no better than no change), and oxynitrides, the interface's own dipole and the other properties are unchecked.", "properties": {"barrier for holes": {"bar": "missed, with an error in a change of 0.63 eV, where 0.5 was allowed and predicting no change gives 1.03", "least_change_taken_as_resolved": "0.65 eV"}}, "failed": {"barrier for electrons": "an error in a change of 1.63 eV, against a bar of 0.50 and 1.60 for predicting no change"}}, "known_limit": "Against 12 measured cases on GaN and SiC, ten of this method's conduction edges were within about 0.8 eV, as often high as low. MgO's was about 3 eV too low, and that of an oxide of Al and Ti 1.5 eV too high. So a change in the barrier for electrons between insulators was no better than predicting none.", "caveats": ["By our own rule, a cell is partly crystallised if its cations' strongest Bragg peak is over half a perfect crystal's. Glassy ones have 0.15 to 0.4 of it, and some lie between.", "The hybrid's gaps of these glasses can miss those of real films by about 2 eV either way. Silica's is 9.9 eV against a measured 8.9 (Afanas'ev and Stesmans, 2000), and MgO's barriers on GaN are 2.3 eV for holes and 0.1 for electrons, against a measured 1.2 and 2.8 (Supardan and colleagues, 2019)."], "quench_ps": 13.8, "partly_crystallised": false, "density_g_cm3": 5.736, "optical_permittivity_zz": 4.032, "gap_ev": {"r2scan": 3.726, "hse06": 4.706, "dielectric_dependent_pbe0": 5.423, "dielectric_dependent_pbe0_with_vibrations": 5.226}, "cations": {"La": {"anions_around": 6.029, "median_bond_angstrom": 2.443}, "Mg": {"anions_around": 4.0, "median_bond_angstrom": 1.98}}, "largest_force_left_ev_angstrom": 0.023, "structure_from_learned_potential": {"lattice_angstrom": [[11.747, 0.0, 0.0], [0.0, 11.747, 0.0], [0.0, 0.0, 11.747]], "sites_fractional": [["O", 0.726, 0.6644, 0.6987], ["O", 0.0403, 0.3188, 0.3906], ["La", 0.4025, 0.8046, 0.0754], ["La", 0.6005, 0.6794, 0.8632], ["La", 0.5666, 0.3362, 0.7693], ["La", 0.2292, 0.6846, 0.4059], ["Mg", 0.72, 0.8259, 0.6689], ["O", 0.2127, 0.4102, 0.0654], ["La", 0.7407, 0.6147, 0.4921], ["O", 0.4092, 0.5394, 0.1327], ["O", 0.9142, 0.5286, 0.0948], ["La", 0.1978, 0.3193, 0.7177], ["La", 0.9628, 0.4821, 0.2727], ["La", 0.2576, 0.0184, 0.2282], ["O", 0.3373, 0.9319, 0.5338], ["O", 0.5291, 0.1401, 0.7782], ["O", 0.6354, 0.4023, 0.1814], ["La", 0.9142, 0.83, 0.3482], ["O", 0.4956, 0.5289, 0.7764], ["La", 0.4362, 0.3221, 0.1609], ["La", 0.9389, 0.157, 0.3135], ["O", 0.0743, 0.08, 0.1961], ["O", 0.5574, 0.0513, 0.4906], ["Mg", 0.4768, 0.0935, 0.3537], ["O", 0.4439, 0.4043, 0.3657], ["O", 0.5032, 0.9741, 0.0093], ["O", 0.955, 0.0019, 0.4529], ["La", 0.1118, 0.2374, 0.0536], ["O", 0.162, 0.5327, 0.2993], ["O", 0.5553, 0.6481, 0.4144], ["O", 0.9721, 0.3383, 0.9422], ["O", 0.2096, 0.1844, 0.5676], ["O", 0.5947, 0.7202, 0.0885], ["O", 0.9974, 0.3365, 0.7035], ["La", 0.6436, 0.3306, 0.3828], ["La", 0.8294, 0.508, 0.767], ["La", 0.9038, 0.9842, 0.0707], ["La", 0.7887, 0.3548, 0.0389], ["O", 0.7947, 0.215, 0.457], ["O", 0.5691, 0.8462, 0.7422], ["O", 0.8106, 0.9908, 0.2544], ["La", 0.654, 0.0013, 0.8615], ["O", 0.7578, 0.3188, 0.822], ["La", 0.241, 0.3286, 0.4199], ["La", 0.3621, 0.8135, 0.719], ["O", 0.3217, 0.003, 0.7738], ["O", 0.0082, 0.0875, 0.951], ["O", 0.226, 0.4873, 0.5467], ["O", 0.3725, 0.6992, 0.5543], ["O", 0.4752, 0.9423, 0.2755], ["O", 0.2019, 0.5083, 0.8029], ["La", 0.9171, 0.1883, 0.8089], ["La", 0.0953, 0.631, 0.6601], ["O", 0.4581, 0.3274, 0.9518], ["O", 0.4048, 0.718, 0.9016], ["O", 0.2068, 0.1953, 0.8752], ["O", 0.5669, 0.1818, 0.2495], ["O", 0.1593, 0.8213, 0.7108], ["O", 0.2291, 0.9176, 0.039], ["Mg", 0.2459, 0.5425, 0.1605], ["O", 0.8046, 0.6734, 0.2854], ["La", 0.8066, 0.6957, 0.0794], ["O", 0.2566, 0.7991, 0.2463], ["O", 0.0379, 0.0562, 0.7123], ["La", 0.0647, 0.5249, 0.9598], ["La", 0.3987, 0.1114, 0.6124], ["O", 0.7451, 0.1179, 0.0157], ["Mg", 0.143, 0.7887, 0.1187], ["O", 0.9792, 0.6213, 0.8146], ["O", 0.3105, 0.1687, 0.1096], ["O", 0.725, 0.8327, 0.4997], ["La", 0.1421, 0.972, 0.8555], ["O", 0.801, 0.4506, 0.3846], ["La", 0.6307, 0.0198, 0.1596], ["O", 0.9801, 0.8094, 0.1508], ["La", 0.3563, 0.5162, 0.9253], ["O", 0.1976, 0.6519, 0.0459], ["O", 0.641, 0.4373, 0.568], ["O", 0.7748, 0.9849, 0.7075], ["O", 0.7369, 0.5518, 0.9392], ["La", 0.3857, 0.128, 0.9279], ["La", 0.7573, 0.0345, 0.5232], ["La", 0.1214, 0.976, 0.562], ["La", 0.5749, 0.5821, 0.2281], ["O", 0.7737, 0.8674, 0.976], ["La", 0.5033, 0.8428, 0.4523], ["O", 0.0707, 0.7699, 0.4691], ["O", 0.3288, 0.1576, 0.3561], ["O", 0.4006, 0.3188, 0.6443], ["O", 0.9201, 0.2997, 0.1787], ["La", 0.9142, 0.3587, 0.533], ["O", 0.9227, 0.552, 0.5785], ["La", 0.4444, 0.5096, 0.5605]]}, "structure_after_r2scan": {"lattice_angstrom": [[11.664, 0.009, -0.343], [0.009, 11.653, -0.198], [-0.343, -0.198, 12.154]], "sites_fractional": [["O", 0.7278, 0.6725, 0.6938], ["O", 0.0691, 0.3035, 0.3721], ["La", 0.3968, 0.8087, 0.0598], ["La", 0.606, 0.6856, 0.8566], ["La", 0.5495, 0.3342, 0.7861], ["La", 0.248, 0.7202, 0.4066], ["Mg", 0.7221, 0.8373, 0.6734], ["O", 0.1577, 0.412, 0.1172], ["La", 0.7638, 0.6291, 0.4907], ["O", 0.4015, 0.5274, 0.1342], ["O", 0.9084, 0.5239, 0.0993], ["La", 0.1529, 0.283, 0.7264], ["La", 0.0026, 0.4607, 0.2574], ["La", 0.2663, 0.0205, 0.2279], ["O", 0.3579, 0.9012, 0.5266], ["O", 0.5134, 0.139, 0.7877], ["O", 0.6387, 0.4232, 0.1828], ["La", 0.9119, 0.8392, 0.336], ["O", 0.4995, 0.5287, 0.7725], ["La", 0.4393, 0.3304, 0.1709], ["La", 0.9433, 0.153, 0.3079], ["O", 0.0742, 0.0674, 0.1919], ["O", 0.5744, 0.0644, 0.4962], ["Mg", 0.4948, 0.112, 0.3597], ["O", 0.4599, 0.4067, 0.3691], ["O", 0.4984, 0.9763, 0.0083], ["O", 0.9496, 0.0097, 0.4527], ["La", 0.1008, 0.2251, 0.0584], ["O", 0.178, 0.5609, 0.3135], ["O", 0.5442, 0.662, 0.4285], ["O", 0.9657, 0.3304, 0.9422], ["O", 0.2182, 0.1665, 0.5754], ["O", 0.5801, 0.7085, 0.0817], ["O", 0.9512, 0.3254, 0.6997], ["La", 0.6727, 0.3487, 0.3725], ["La", 0.8227, 0.5033, 0.7534], ["La", 0.9006, 0.9714, 0.0601], ["La", 0.7851, 0.3622, 0.0364], ["O", 0.8122, 0.2244, 0.4475], ["O", 0.5669, 0.8498, 0.7343], ["O", 0.8164, 0.9892, 0.2362], ["La", 0.6422, 0.9989, 0.8651], ["O", 0.739, 0.3164, 0.833], ["La", 0.2612, 0.3165, 0.4488], ["La", 0.3592, 0.8081, 0.7061], ["O", 0.3111, 0.002, 0.7632], ["O", 0.9934, 0.0718, 0.9417], ["O", 0.1478, 0.4178, 0.5813], ["O", 0.316, 0.6451, 0.582], ["O", 0.4911, 0.9579, 0.2765], ["O", 0.1986, 0.4747, 0.8243], ["La", 0.8899, 0.1801, 0.8121], ["La", 0.113, 0.6074, 0.6752], ["O", 0.4472, 0.3311, 0.9545], ["O", 0.4005, 0.7212, 0.8875], ["O", 0.194, 0.1818, 0.8902], ["O", 0.5784, 0.1949, 0.2546], ["O", 0.1513, 0.8205, 0.7009], ["O", 0.2189, 0.9153, 0.0273], ["Mg", 0.2437, 0.5503, 0.1704], ["O", 0.7653, 0.7018, 0.2835], ["La", 0.795, 0.6885, 0.0851], ["O", 0.2725, 0.8076, 0.2311], ["O", 0.0358, 0.0786, 0.7058], ["La", 0.0555, 0.5174, 0.9648], ["La", 0.4084, 0.1025, 0.6142], ["O", 0.7398, 0.1064, 0.0127], ["Mg", 0.1425, 0.7887, 0.113], ["O", 0.9832, 0.6037, 0.8131], ["O", 0.3154, 0.1715, 0.116], ["O", 0.736, 0.8516, 0.5108], ["La", 0.1348, 0.9685, 0.847], ["O", 0.8369, 0.4688, 0.3757], ["La", 0.6311, 0.0297, 0.1579], ["O", 0.9766, 0.7986, 0.1457], ["La", 0.3587, 0.5242, 0.9271], ["O", 0.203, 0.6473, 0.0431], ["O", 0.6727, 0.4619, 0.5504], ["O", 0.7732, 0.0015, 0.7231], ["O", 0.7394, 0.5535, 0.9283], ["La", 0.3771, 0.1292, 0.9331], ["La", 0.7792, 0.0556, 0.5405], ["La", 0.1191, 0.978, 0.5641], ["La", 0.5682, 0.5988, 0.2359], ["O", 0.758, 0.8481, 0.9654], ["La", 0.534, 0.863, 0.4421], ["O", 0.0836, 0.8079, 0.4382], ["O", 0.3365, 0.1474, 0.3723], ["O", 0.424, 0.315, 0.6132], ["O", 0.9171, 0.2855, 0.1696], ["La", 0.9526, 0.3767, 0.5188], ["O", 0.9334, 0.5667, 0.5842], ["La", 0.4761, 0.512, 0.5576]]}, "run_times": ["r²SCAN and HSE06 on the channel's crystal in our DFT code (8 atoms): 8 s on 16 vCPUs (Intel Xeon).", "melt, quench and vibrations of the glass with PET-MAD, 6 runs (93 atoms): 1,306 to 1,490 s each on 4 vCPUs (AMD EPYC, Intel Xeon).", "r²SCAN relaxation of the glass in our DFT code, 6 runs (93 atoms): 139 to 777 s each on 16 vCPUs (AMD EPYC).", "levels of the glass in our DFT code, once with HSE06 and twice with dielectric-dependent PBE0, 6 runs (93 atoms): 249 to 1,548 s each on 16 vCPUs (AMD EPYC, Intel Xeon).", "melt and quench of the insulator on the channel with PET-MAD, 10 runs (268 atoms): 1,002 to 2,963 s each on 16 vCPUs (AMD EPYC).", "r²SCAN relaxation of the stack in our DFT code, 10 runs (364 atoms): 215 to 631 s each on 16 vCPUs (AMD EPYC, Intel Xeon)."]}